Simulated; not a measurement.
{"formula": "CsN3S2O4", "space_group": "P2_1/c", "property": "band gap", "method": {"name": "HSE06, without phonons or spin–orbit coupling, but for the values that name the coupling", "program": "dft", "known_error": "In our tests on 150 semiconductors to which it gave 1 to 4 eV, HSE06 missed the measured gap by 0.3 eV on average, and was up to about 1 eV too narrow in ionic ones."}, "notes": ["Coordinates of k are in the reciprocal axes of the conventional cell.", "The remaining notes are on the crystal's structure and ground state.", "r²SCAN makes azides too stable beside N₂. So an azide can seem stable though the real one would release energy by giving off N₂."], "structure": {"cell": {"a": 9.128, "b": 10.517, "c": 8.181, "beta": 109.49}, "sites": [["Cs", "4e", 0.2015, 0.0819, 0.3999], ["N", "4e", 0.0495, 0.7166, 0.9218], ["N", "4e", 0.1407, 0.7216, 0.5203], ["N", "4e", 0.2371, 0.6545, 0.6191], ["S", "4e", 0.2802, 0.0037, 0.9373], ["S", "4e", 0.4561, 0.7286, 0.2338], ["O", "4e", 0.1678, 0.5411, 0.2752], ["O", "4e", 0.228, 0.1109, 0.0165], ["O", "4e", 0.4356, 0.6363, 0.0946], ["O", "4e", 0.432, 0.1713, 0.7616]], "relaxed_in": "r²SCAN", "starting_structure": "a measured one from the Crystallography Open Database"}, "values": {"band_gap_eV": 3.97, "gap_type": "indirect", "valence_top_at": "zone-boundary point k = (0.5, 0, 0)", "conduction_bottom_at": "zone-boundary point k = (0, 0.5, 0.5)", "least_direct_gap_eV": 4.03, "least_direct_gap_at": "zone-boundary point k = (0.5, 0, 0)", "band_gap_with_spin_orbit_eV": 3.97}, "ground_state": {"method": "r²SCAN", "program": "dft", "energy_above_hull_meV_per_atom": 306, "band_gap_eV": 3.04, "magnetic_order": "none"}, "notes_on_the_results": {"notes": ["Spin–orbit coupling doesn't change the gap in r²SCAN on this structure, and so is taken not to change HSE06's."]}, "run_times": {"this_property": ["HSE06 single point with band energies (40 atoms, 8 k-points, bands at 4 k-points): 37 s on 32 vCPUs (Intel Xeon).", "r²SCAN+SOC single point with band energies (40 atoms, 16 k-points, with a search for the band edges over many further k-points): 26 s on 16 vCPUs (AMD EPYC).", "Together these used 27 vCPU-minutes.", "Of these, the runs added for a study of the band edges with spin–orbit coupling (methods run: r²SCAN+SOC) used 6.9 vCPU-minutes.", "A calculation may also rest on runs that weren't added for it."]}}